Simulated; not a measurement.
{"formula": "PbBe2(BO3)2", "space_group": "P-1", "property": "spin–orbit splittings at the band edges", "method": {"name": "r²SCAN with spin–orbit coupling", "program": "dft", "known_error": "In our tests on 11 semiconductors with no atom heavier than tellurium, r²SCAN's split-off energies were typically 5% under the measured ones (in Carrier and Wei, arXiv:cond-mat/0403409), while its gaps are usually too narrow, and its spin splittings have had only one test against measurement (Sakano et al., arXiv:1205.3005)."}, "notes": ["The bands, and so the gap, were made self-consistent with spin–orbit coupling, with no atom moved.", "The crystal has an inversion, which with time reversal keeps every level twofold, so no band's spins are split.", "Coordinates of k are in the reciprocal axes of the conventional cell.", "The remaining notes are on the crystal's structure and ground state.", "The gap in r²SCAN is typically 20 to 30% too narrow, by our tests.", "With spin–orbit coupling a gap in r²SCAN is usually too narrow, so it needn't be nearer the real one than the gap without."], "values": {"r²SCAN_gap_without_the_coupling_eV": 3.98, "r²SCAN_gap_with_the_coupling_eV": 3.61, "valence_top_at": "near k = (0.29, 0, −0.29)", "conduction_bottom_at": "zone-boundary point k = (0, 0.5, 0)", "valence_spin_splitting_meV": 0, "valence_spin_splitting_coefficient_α_eV_Å": 0, "conduction_spin_splitting_meV": 0, "conduction_spin_splitting_coefficient_α_eV_Å": 0}, "structure": {"cell": {"a": 4.701, "b": 4.698, "c": 6.214, "alpha": 83.79, "beta": 73.39, "gamma": 61.58}, "sites": [["Pb", "1a", 0, 0, 0], ["Be", "2i", 0.4199, 0.3526, 0.6406], ["B", "2i", 0.2582, 0.2869, 0.2933], ["O", "2i", 0.0265, 0.4695, 0.7501], ["O", "2i", 0.3486, 0.9702, 0.2585], ["O", "2i", 0.4853, 0.3523, 0.3561]], "relaxed_in": "r²SCAN", "starting_structure": "a calculated one from the Alexandria database"}, "ground_state": {"method": "r²SCAN", "program": "dft", "energy_above_hull_meV_per_atom": 61, "magnetic_order": "none"}, "notes_on_the_results": {"notes": ["Without the coupling, neither edge is a threefold level that lies clear of the other bands, so no split-off energy is given."]}, "run_times": {"this_property": ["r²SCAN+SOC single point with band energies (11 atoms, 90 k-points, with a search for the band edges over many further k-points): 10 s on 16 vCPUs (Intel Xeon)."]}}